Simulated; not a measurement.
{"formula": "Cr4RhIr3", "space_group": "Pmma", "property": "Mössbauer parameters", "of": {"nucleus": "193Ir"}, "method": {"name": "r²SCAN", "program": "dft", "known_error": "These runs use the DFT code's usual PAW data, as the ground state did."}, "notes": ["The hyperfine field rests on the calculated magnetic order, leaves out its orbital and dipolar parts, which can be as large, and isn't given as a value. It has hardly been tested at this nucleus, and may be several times off.", "Spin–orbit coupling is left out, which can move the gradients at and beside Ir. In our tests it moved some heavy elements' by next to nothing, and Bi's in Bi₂Se₃ by over half.", "The gradients are those of the magnetic state, whose order, uneven filling of the orbitals or slight distortion can give a site a gradient or an asymmetry that the structure's symmetry forbids.", "Where the asymmetry is near 1, the signs and Vzz's axis say little.", "The remaining notes are on the crystal's structure and ground state.", "r²SCAN can give a metal moments that are too large, or that the real one lacks, and can choose the wrong order.", "r²SCAN's large moments on Cr made several metals' volumes over 5% too large in our tests."], "values": {"sites": {"Ir1": {"isomer_shift_mm_per_s": 1.15, "quadrupole_splitting_mm_per_s": 1.44, "Vzz_1e21_V_per_m2": 9.19, "asymmetry": 0.31, "Vzz_axis": "at 33° to its shortest bond (to Cr)", "contact_hyperfine_field_T": null}, "Ir2": {"isomer_shift_mm_per_s": 1.25, "quadrupole_splitting_mm_per_s": -1.79, "Vzz_1e21_V_per_m2": -10.4, "asymmetry": 0.87, "Vzz_axis": "along b (towards a neighbouring Ir)", "contact_hyperfine_field_T": null}, "Ir3": {"isomer_shift_mm_per_s": 1.15, "quadrupole_splitting_mm_per_s": -1.22, "Vzz_1e21_V_per_m2": -7.41, "asymmetry": 0.64, "Vzz_axis": "along b (towards a neighbouring Ir)", "contact_hyperfine_field_T": null}}, "mean_isomer_shift_mm_per_s": 1.18}, "structure": {"cell": {"a": 8.653, "b": 5.469, "c": 4.599}, "sites": [["Cr", "4g", 0, 0.2505, 0], ["Cr", "4k", 0.25, 0.2504, 0.351], ["Rh", "2c", 0, 0, 0.5], ["Ir", "2d", 0, 0.5, 0.5], ["Ir", "2e", 0.25, 0, 0.8591], ["Ir", "2f", 0.25, 0.5, 0.8547]], "relaxed_in": "r²SCAN", "starting_structure": "a calculated one from the Alexandria database"}, "ground_state": {"method": "r²SCAN", "program": "dft", "energy_above_hull_meV_per_atom": null, "magnetic_order": "antiferromagnetic"}, "notes_on_the_results": {"notes": ["The parameters are for atoms at rest. Velocities are for the γ ray of 73 keV. The splitting has the sign of eQVzz, for the ground level's tabulated quadrupole moment Q of +751 mb (Stone, IAEA, INDC(NDS)-0833, 2021). A site's number counts its element's sites in the structure's order.", "At Ir1 the calculation gives a contact hyperfine field of zero.", "At Ir2 the calculation gives a contact hyperfine field of zero.", "At Ir3 the calculation gives a contact hyperfine field of zero.", "By Löwdin's projections in the DFT code, Ir1's d orbitals hold 7.97 electrons, and dxy + dx²−y² − (dxz + dyz)/2 − dz² is −0.01, with z along the axis of Vzz; Ir2's d orbitals hold 7.98 electrons, and dxy + dx²−y² − (dxz + dyz)/2 − dz² is +0.05, with z along the axis of Vzz; Ir3's d orbitals hold 7.97 electrons, and dxy + dx²−y² − (dxz + dyz)/2 − dz² is +0.04, with z along the axis of Vzz. These counts move charge from anions to cations, so they compare only between sites with like neighbours, and to about 0.03 electron. A positive imbalance makes Vzz more positive, but uneven p orbitals, which aren't counted, often outweigh it.", "The isomer shift is against Ir metal, from the density at the nucleus by a straight line that is fitted to the measured shifts of 7 sites. So few sites make the known error itself unsure, and five of them are complex ions, which we calculated in salts of our own choice.", "The remaining notes are on the crystal's structure and ground state.", "We don't give the energy above the hull, which is in doubt."]}, "run_times": {"this_property": ["r²SCAN single point with electric field gradients (32 atoms, 224 k-points, spin-polarised): 2.5 min on 16 vCPUs (Intel Xeon).", "r²SCAN single point with electric field gradients on a coarser k-mesh as a check (32 atoms, 128 k-points, spin-polarised): 2.2 min on 16 vCPUs (Intel Xeon).", "r²SCAN single point (32 atoms, 224 k-points, spin-polarised): 3.5 min on 16 vCPUs (Intel Xeon).", "Together these used 2.2 vCPU-hours."]}}